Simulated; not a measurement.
{"formula": "HfNi4P2", "space_group": "P4_2/mnm", "property": "relaxed structure and formation energy", "method": {"name": "r²SCAN", "program": "dft", "known_error": "On compounds other than oxides and halides in our tests, it missed measured formation enthalpies by 0.06 eV per atom and volumes by 1.6% on average. Its competing phases and elements may have used any of our builds. Put on one zero, their energies agreed within 0.13 meV per atom in nine of ten, but about one magnetic run in fifty ended in another state."}, "notes": ["A learned potential took the relaxation's first steps, and DFT finished it. No distortion of lower symmetry was looked for, except any that an order of spins or orbitals brings, so the crystal may be unstable against one.", "The values with spin–orbit coupling rest on a further run, with no atom moved. All the others leave it out.", "The hull is built from a list of measured and predicted phases of these elements, in the same method. Most of those were relaxed by a learned potential and then loosely by DFT, which in a few left the potential's cell as it was.", "In our tests the cohesive energies of 22 transition metals missed by 0.4 eV per atom on average, and a compound carries its elements' errors in proportion.", "The states at the Fermi level are averaged over about 0.1 eV.", "The formation energy is relative to hcp Hf, ferromagnetic fcc Ni and black P (measured enthalpies usually start from red P or else from white P, which lies higher).", "Our list of phases has no other structure of this formula, so none was compared."], "structure": {"cell": {"a": 6.874, "c": 3.53}, "sites": [["Hf", "2a", 0, 0, 0], ["Ni", "8i", 0.1672, 0.5833, 0], ["P", "4f", 0.2805, 0.2805, 0]], "relaxed_in": "r²SCAN", "before_relaxation": {"source": "a calculated one from the Materials Project", "space_group": "P4_2/mnm", "cell": {"a": 6.871, "c": 3.522}, "sites": [["Hf", "2a", 0, 0, 0], ["Ni", "8i", 0.1676, 0.5833, 0], ["P", "4f", 0.2809, 0.2809, 0]]}}, "values": {"formation_energy_eV_per_atom": -0.801, "energy_above_hull_meV_per_atom": 0, "cohesive_energy_eV_per_atom": 5.34, "band_gap_eV": 0.0, "states_at_fermi_level_per_eV_per_atom": 0.77, "unenhanced_sommerfeld_coefficient_mJ_per_K2_per_mol_of_atoms": 1.82, "density_g_per_cm3": 9.46, "volume_Å3_per_atom": 11.91, "magnetic_order": "none", "formation_energy_with_spin_orbit_eV_per_atom": -0.799, "band_gap_with_spin_orbit_eV": 0.0, "states_at_fermi_level_with_spin_orbit_per_eV_per_atom": 0.77, "dimensions_of_bonding": 3, "is_polar": false, "nearest_neighbours_Å": {"Ni–P": 2.22, "Hf–P": 2.73}, "neighbours": {"Hf": "6 P (2 at 2.73 and 4 at 2.77 Å), 12 Ni (8 at 2.95 and 4 at 3.09 Å) and 2 Hf at 3.53 Å [HfP₆ octahedron, angles 79 to 101°]", "Ni": "3 P (1 at 2.22 and 2 at 2.25 Å), 6 Ni (1 at 2.43, 4 at 2.53 and 1 at 2.57 Å) and 3 Hf (2 at 2.95 and 1 at 3.09 Å)", "P": "6 Ni (2 at 2.22 and 4 at 2.25 Å) and 3 Hf (1 at 2.73 and 2 at 2.77 Å)"}, "lowest_mixture_of_other_formulas": [{"formula": "Hf3Ni7P4", "space_group": "C2/m", "share_of_atoms": 0.588, "formation_energy_eV_per_atom": -0.933, "structure_is_from": "Alexandria"}, {"formula": "Ni3P", "space_group": "I-4", "share_of_atoms": 0.235, "formation_energy_eV_per_atom": -0.438, "structure_is_from": "the Materials Project"}, {"formula": "Hf2Ni12P7", "space_group": "P-6", "share_of_atoms": 0.176, "formation_energy_eV_per_atom": -0.741, "structure_is_by_analogy": true}], "energy_above_that_mixture_meV_per_atom": -19}, "notes_on_the_results": {"notes": ["Through its 6 P, Hf shares edges with 2 Hf and 12 Ni, and corners with 8 Hf (Hf–P–Hf 140°) and 12 Ni. Through its 3 P, Ni shares edges with 3 Hf and 1 Ni, and corners with 3 Hf and 13 Ni (Ni–P–Ni 69 to 144°).", "The relaxed crystal is itself among the listed phases, one from the Materials Project, and the Materials Project or the COD lists a sample in its space group.", "No lower state came from starting with parallel or opposed spins."]}, "run_times": {"relaxation_and_ground_state": ["r²SCAN single point, 12 runs (14 atoms): from 7 s (180 k-points, light settings) to 42 s (180 k-points, spin-polarised, light settings) on 4 vCPUs (AMD EPYC), summing to 4.2 min.", "r²SCAN single point (28 atoms, 96 k-points, spin-polarised, light settings): 25 s on 16 vCPUs (AMD EPYC).", "r²SCAN relaxation (14 atoms, 216 k-points, 6 steps): 8 s on 16 vCPUs (AMD EPYC).", "r²SCAN single point with band energies (14 atoms, 252 k-points, bands at 148 k-points): 11 s on 16 vCPUs (AMD EPYC).", "r²SCAN single point with density of states (14 atoms, 108 k-points, 864-point k-mesh for the density of states): 22 s on 4 vCPUs (AMD EPYC).", "r²SCAN+SOC single point with density of states (14 atoms, 108 k-points, 864-point k-mesh for the density of states): 29 s on 16 vCPUs (AMD EPYC).", "Together these used 38 vCPU-minutes."]}}